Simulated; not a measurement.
{"formula": "Sc3Ni7Al2", "space_group": "R-3m", "property": "electric field gradients and quadrupole couplings", "method": {"name": "r²SCAN", "program": "our DFT code", "known_error": "In our tests on 74 crystals, 83 quadrupole couplings of various elements lay typically 10% from the measured ones, and within 25% four times in five, though small ones can be far off."}, "notes": ["The gradients are for atoms at rest. Vzz is the tensor's principal value of largest size. A coupling is the size of eQVzz/h, for the isotope's tabulated quadrupole moment Q (Stone, IAEA, INDC(NDS)-0833, 2021). A site's number counts its element's sites in the structure's order."], "caution": "Some of these results are doubtful; see the notes after them.", "values": {"sites": {"Sc1": {"Vzz_1e21_V_per_m2": 1.28, "asymmetry": 0.0, "isotope": "45Sc", "quadrupole_coupling_size_MHz": 6.79, "highest_NQR_line_MHz": 1.45}, "Sc2": {"Vzz_1e21_V_per_m2": 0.78, "asymmetry": 0.0, "isotope": "45Sc", "quadrupole_coupling_size_MHz": 4.15, "highest_NQR_line_MHz": 0.89}, "Ni1": {"Vzz_1e21_V_per_m2": -1.75, "asymmetry": 0.0, "isotope": "61Ni", "quadrupole_coupling_size_MHz": 6.85, "highest_NQR_line_MHz": 3.42}, "Ni2": {"Vzz_1e21_V_per_m2": -3.69, "asymmetry": 0.1, "isotope": "61Ni", "quadrupole_coupling_size_MHz": 14.5, "highest_NQR_line_MHz": 7.24}, "Al": {"Vzz_1e21_V_per_m2": -2.35, "asymmetry": 0.0, "Vzz_axis": "along c", "isotope": "27Al", "quadrupole_coupling_size_MHz": 8.32, "highest_NQR_line_MHz": 2.5}}}, "structure": {"cell": {"a": 4.955, "c": 22.979}, "sites": [["Sc", "3a", 0, 0, 0], ["Sc", "6c", 0, 0, 0.1397], ["Ni", "3b", 0, 0, 0.5], ["Ni", "18h", 0.1657, 0.8343, 0.2494], ["Al", "6c", 0, 0, 0.3337]], "relaxed_in": "r²SCAN", "starting_structure": "a calculated one from the Alexandria database"}, "ground_state": {"method": "r²SCAN", "program": "our DFT code", "energy_above_hull_meV_per_atom": 33, "magnetic_order": "none"}, "notes_on_the_results": {"notes": ["By Löwdin's projections, Al's p orbital along the axis of Vzz holds 0.96 electrons, and the two across it 0.84 each on average. These counts move charge from anions to cations, so they compare only between sites with like neighbours, and to about 0.03 electron. In our tests an imbalance of under 0.2 electron followed the gradient poorly.", "The gradient at Ni1 and Ni2 is less sure than the known error says. In our repeats of gradients over 0.3 × 10²¹ V/m² that passed our other checks, our DFT code's and VASP's sizes differed by over a quarter at 17 of 48 sites of Ni and 12 of 44 of Ir, against 4% of all others.", "At Sc1, Sc2, Ni1 and Ni2, a coarser mesh of k-points may change the gradient by up to a quarter, or by 0.04 × 10²¹ V/m² where it is small."]}, "run_times": {"this_property": ["Our DFT code, r²SCAN single point with electric field gradients (12 atoms, 1,323 k-points): 14 s on 16 vCPUs (AMD EPYC).", "Our DFT code, r²SCAN single point with electric field gradients (12 atoms, 675 k-points): 20 s on 4 vCPUs (AMD EPYC).", "Our DFT code, r²SCAN single point (12 atoms, 675 k-points): 36 s on 4 vCPUs (AMD EPYC).", "Together these used 7.5 vCPU-minutes."]}}